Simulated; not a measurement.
{"formula": "Li2Sr3In", "space_group": "P-3m1", "property": "Bader charges", "method": {"name": "r²SCAN, with Bader's analysis of the density", "program": "our DFT code", "known_error": "In our tests on over 100 crystals, our DFT code's and VASP's mean charges of an element differed by 0.01 e in the median, and by about 0.3 e at most, in perchlorates, where our DFT code's match a calculation with all the electrons."}, "notes": ["Sites are numbered by element in the order of the structure's list, and are given only where an element's atoms differ by 0.05 e or more.", "A Bader charge is not an oxidation state: in a salt it's usually smaller, and in an alloy it also counts how the atoms share the space.", "Our own script averages the atoms' charges, and gives any maximum of the density on a bond between two like atoms of a non-metal or metalloid to those atoms.", "Electrons between the atoms, as in an electride, count as an atom's unless the density has a maximum there."], "caution": "Some of these results are doubtful; see the notes after them.", "values": {"mean_charges_e": {"Li": null, "Sr": 1.12, "In": -3.31}, "charges_of_unlike_sites_e": {"Sr1": 1.13, "Sr2": 1.2, "Sr3": 1.02}, "mean_basin_volumes_Å3": {"Li": 5.4, "Sr": 27.7, "In": 84.4}, "electrons_outside_the_atoms_per_formula_unit": null}, "structure": {"cell": {"a": 5.853, "c": 14.434}, "sites": [["Li", "1a", 0, 0, 0], ["Li", "1b", 0, 0, 0.5], ["Li", "2d", "1/3", "2/3", 0.1731], ["Sr", "2c", 0, 0, 0.259], ["Sr", "2d", "1/3", "2/3", 0.4184], ["Sr", "2d", "1/3", "2/3", 0.9087], ["In", "2d", "1/3", "2/3", 0.6653]], "relaxed_in": "r²SCAN", "starting_structure": "a calculated one from the Alexandria database"}, "ground_state": {"method": "r²SCAN", "program": "our DFT code", "energy_above_hull_meV_per_atom": 19, "magnetic_order": "none"}, "notes_on_the_results": {"notes": ["The density has maxima away from the nuclei, whose 1.67 electrons per formula unit belong to no atom.", "Some are so faint that a small change of the density could remove them. Li has +0.82 e with them and about −0.02 without, so its charge is not settled.", "The basins leave out 17% of the cell, where the density is under 0.001 electrons per bohr³ or belongs to no atom."]}, "run_times": {"this_property": ["Our DFT code, r²SCAN single point with Bader charges (12 atoms, 243 k-points): 34 s on 4 vCPUs (Intel Xeon)."]}}